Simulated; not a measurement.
{"formula": "LiBr·H2O", "space_group": "Cmcm", "property": "phonon spectrum", "method": {"name": "harmonic phonons by finite displacements in r²SCAN", "program": "The DFT code for the forces and phonopy 4.13 for the interpolation, with our own scripts for the force constants and sums", "known_error": "In our tests of r²SCAN on insulators without moments, the highest optical frequency at Γ, without any longitudinal shift, was typically 1.3% from the measured one (91 crystals) and the entropy at 298 K 1.2% (62), with nine in ten within about 6 and 4%, but one soft polar mode was 30% too low."}, "notes": ["The force constants are from frozen waves at 10 distinct wavevectors, on a superlattice that is at least 15 Å across.", "The LO–TO splitting is from Born charges and ε∞ found by perturbation theory with r²SCAN.", "The optical frequencies at Γ are without the shift of the longitudinal modes.", "The sums over the modes are given whether or not the crystal survives to each temperature, and leave out anharmonicity and thermal expansion.", "An instability between the calculated wavevectors could be missed, as could a weak one to a uniform strain.", "The Debye temperature is that of a Debye spectrum with the same mean frequency, and can lie far from the usual one, which rests on the sound waves.", "The dispersion's lines are in the reciprocal axes of the conventional cell, and run from Γ up to the wave that doubles the primitive cell. A point with * is interpolated, which is least sure for the lowest branches, and can make a real mode imaginary. At ζ = 0 the longitudinal modes have their shift for that direction.", "Wavevectors q are in the reciprocal axes of the conventional cell.", "The remaining notes are on the crystal's structure and ground state.", "The gap in r²SCAN is typically 20 to 30% too narrow, by our tests."], "structure": {"cell": {"a": 8.062, "b": 7.97, "c": 7.898}, "sites": [["Li", "4a", 0, 0, 0], ["Li", "4c", 0, 0.3068, 0.25], ["O", "8f", 0, 0.2573, -0.0013], ["H", "16h", 0.0946, 0.3056, 0.5614], ["Br", "8g", 0.2432, 0.0258, 0.25]], "relaxed_in": "r²SCAN", "starting_structure": "a measured one from the Crystallography Open Database"}, "values": {"has_imaginary_modes": false, "highest_frequency_cm-1": 3577, "optical_frequencies_at_gamma_cm-1": [63, 68, 73, 75, 90, 93, 93, 106, 109, 126, 127, 137, 140, 140, 141, 145, 151, 170, 191, 196, 201, 207, 208, 213, 226, 229, 239, 265, 266, 383, 422, 447, 460, 468, 501, 530, 538, 545, 569, 587, 653, 655, 689, 728, 730, 1625, 1650, 1659, 1673, 3503, 3505, 3505, 3515, 3515, 3524, 3530, 3539], "highest_longitudinal_frequency_at_gamma_cm-1": 3577, "frequencies_at_zone_boundary_cm-1": {"q = (0, 0, 1/2)": [47, 47, 48, 48, 76, 76, 78, 78, 87, 87, 98, 98, 131, 131, 138, 138, 145, 145, 155, 155, 191, 191, 202, 202, 208, 208, 224, 224, 244, 244, 260, 260, 406, 406, 470, 470, 479, 479, 535, 535, 556, 556, 618, 618, 688, 688, 730, 730, 1644, 1644, 1667, 1667, 3504, 3504, 3515, 3515, 3525, 3525, 3534, 3534], "q = (1/2, 1/2, 0)": [53, 57, 58, 67, 67, 79, 85, 87, 89, 90, 91, 95, 119, 132, 139, 143, 144, 147, 155, 161, 179, 194, 196, 202, 206, 208, 223, 229, 255, 263, 266, 287, 383, 427, 444, 472, 498, 503, 505, 560, 572, 575, 601, 615, 647, 695, 712, 754, 1642, 1643, 1657, 1663, 3501, 3503, 3513, 3515, 3515, 3515, 3536, 3563], "q = (1, 0, 0)": [54, 64, 67, 69, 70, 70, 75, 82, 83, 86, 98, 116, 117, 125, 140, 141, 145, 149, 156, 165, 184, 187, 196, 206, 208, 217, 231, 247, 250, 271, 274, 336, 383, 423, 446, 458, 482, 482, 532, 563, 565, 571, 600, 636, 644, 683, 698, 767, 1625, 1650, 1661, 1679, 3498, 3504, 3515, 3515, 3515, 3530, 3538, 3551], "q = (1, 0, 1/2)": [56, 56, 68, 68, 76, 76, 79, 79, 92, 92, 95, 95, 129, 129, 151, 151, 151, 151, 167, 167, 170, 170, 198, 198, 225, 225, 232, 232, 250, 250, 302, 302, 399, 399, 469, 469, 474, 474, 548, 548, 580, 580, 608, 608, 657, 657, 735, 735, 1633, 1633, 1673, 1673, 3501, 3501, 3514, 3514, 3522, 3522, 3544, 3544], "q = (1/2, 1/2, 1/2)": [64, 64, 71, 71, 73, 73, 77, 77, 90, 90, 92, 92, 130, 130, 146, 146, 154, 154, 156, 156, 171, 171, 199, 199, 211, 211, 234, 234, 251, 251, 275, 275, 401, 401, 466, 466, 502, 502, 534, 534, 577, 577, 597, 597, 669, 669, 730, 730, 1644, 1644, 1660, 1660, 3504, 3504, 3513, 3513, 3515, 3515, 3546, 3546]}, "dispersion_cm-1": {"(ζ, 0, 0)": {"ζ = 0": [0, 0, 0, 63, 68, 73, 75, 90, 93, 94, 106, 109, 126, 127, 137, 140, 141, 145, 145, 170, 191, 196, 201, 205, 207, 208, 226, 229, 239, 259, 265, 266, 383, 422, 447, 460, 468, 530, 538, 540, 545, 569, 587, 655, 655, 689, 728, 730, 1625, 1650, 1659, 1673, 3503, 3505, 3505, 3515, 3515, 3524, 3530, 3577], "ζ = 1/2": [41, 47, 61, 66, 75, 80, 80, 85, 87, 90, 91, 95, 124, 126, 139, 143, 144, 151, 152, 172, 187, 192, 202, 205, 207, 213, 230, 237, 244, 259, 274, 289, 383, 422, 445, 467, 499, 503, 514, 554, 559, 579, 597, 619, 650, 693, 714, 750, 1642, 1643, 1659, 1661, 3500, 3504, 3513, 3515, 3515, 3517, 3538, 3569], "ζ = 1": [54, 64, 67, 69, 70, 70, 75, 82, 83, 86, 98, 116, 117, 125, 140, 141, 145, 149, 156, 165, 184, 187, 196, 206, 208, 217, 231, 247, 250, 271, 274, 336, 383, 423, 446, 458, 482, 482, 532, 563, 565, 571, 600, 636, 644, 683, 698, 767, 1625, 1650, 1661, 1679, 3498, 3504, 3515, 3515, 3515, 3530, 3538, 3551]}, "(0, ζ, 0)": {"ζ = 0": [0, 0, 0, 63, 68, 73, 75, 90, 93, 93, 106, 109, 126, 137, 140, 140, 141, 145, 151, 168, 170, 192, 196, 201, 207, 208, 213, 226, 229, 262, 266, 277, 383, 447, 448, 460, 468, 501, 530, 538, 545, 569, 587, 653, 655, 689, 728, 787, 1625, 1658, 1659, 1673, 3503, 3505, 3505, 3515, 3515, 3530, 3539, 3540], "ζ = 1/2": [40, 47, 65, 69, 71, 72, 78, 81, 85, 93, 97, 103, 119, 138, 141, 143, 147, 148, 153, 162, 179, 191, 193, 204, 205, 208, 229, 230, 239, 260, 273, 309, 383, 436, 446, 459, 477, 495, 532, 555, 557, 577, 582, 639, 646, 695, 698, 778, 1625, 1652, 1660, 1677, 3501, 3504, 3510, 3515, 3515, 3533, 3535, 3544], "ζ = 1": [54, 64, 67, 69, 70, 70, 75, 82, 83, 86, 98, 116, 117, 125, 140, 141, 145, 149, 156, 165, 184, 187, 196, 206, 208, 217, 231, 247, 250, 271, 274, 336, 383, 423, 446, 458, 482, 482, 532, 563, 565, 571, 600, 636, 644, 683, 698, 767, 1625, 1650, 1661, 1679, 3498, 3504, 3515, 3515, 3515, 3530, 3538, 3551]}, "(0, 0, ζ)": {"ζ = 0": [0, 0, 0, 63, 68, 73, 75, 90, 93, 93, 106, 109, 126, 127, 137, 140, 140, 141, 151, 170, 191, 192, 196, 201, 208, 213, 226, 229, 234, 239, 265, 266, 398, 422, 447, 460, 482, 501, 530, 538, 545, 569, 587, 653, 689, 690, 728, 730, 1640, 1650, 1659, 1673, 3505, 3505, 3515, 3515, 3524, 3526, 3530, 3539], "ζ = 1/4*": [25, 25, 42, 63, 66, 68, 76, 90, 91, 92, 100, 104, 128, 129, 138, 139, 141, 145, 149, 164, 190, 193, 198, 203, 206, 211, 224, 227, 239, 242, 263, 264, 400, 415, 456, 466, 479, 494, 533, 538, 548, 565, 596, 642, 689, 689, 729, 730, 1641, 1647, 1662, 1671, 3505, 3505, 3515, 3515, 3524, 3526, 3531, 3537], "ζ = 1/2": [47, 47, 48, 48, 76, 76, 78, 78, 87, 87, 98, 98, 131, 131, 138, 138, 145, 145, 155, 155, 191, 191, 202, 202, 208, 208, 224, 224, 244, 244, 260, 260, 406, 406, 470, 470, 479, 479, 535, 535, 556, 556, 618, 618, 688, 688, 730, 730, 1644, 1644, 1667, 1667, 3504, 3504, 3515, 3515, 3525, 3525, 3534, 3534]}}, "density_of_states": {"bin_width_cm-1": 200, "percent_of_modes": [38, 17, 16, 9, 0, 0, 0, 0, 7, 0, 0, 0, 0, 0, 0, 0, 0, 13]}, "mean_frequency_cm-1": 808, "mean_frequency_by_element_cm-1": {"Li": 264, "O": 389, "H": 1651, "Br": 85}, "debye_temperature_of_the_mean_frequency_K": 1551, "widest_gap_cm-1": 1819, "branch_groups": [{"branches": 32, "range_cm-1": [0, 336], "kinetic_energy_percent": {"Br": 37, "O": 31, "Li": 26}}, {"branches": 16, "range_cm-1": [383, 787], "kinetic_energy_percent": {"H": 68, "Li": 22}}, {"branches": 4, "range_cm-1": [1625, 1679], "kinetic_energy_percent": {"H": 93}}, {"branches": 8, "range_cm-1": [3498, 3577], "kinetic_energy_percent": {"H": 94}}], "zero_point_energy_meV_per_atom": 150.3, "vibrational_free_energy_meV_per_atom": {"50 K": 150, "100 K": 147, "200 K": 135, "298 K": 116, "600 K": 27, "1000 K": -137}, "vibrational_entropy_J_per_K_mol_atoms": {"50 K": 2.5, "100 K": 7.4, "200 K": 15.5, "298 K": 21.6, "600 K": 34.2, "1000 K": 44.5}, "isochoric_heat_capacity_J_per_K_mol_atoms": {"50 K": 4.7, "100 K": 9.3, "200 K": 14.0, "298 K": 16.4, "600 K": 19.4, "1000 K": 21.1}, "isochoric_specific_heat_at_298_K_J_per_g_K": 0.784, "mean_on_site_force_constant_N_per_m": {"Li": 36, "O": 561, "H": 267, "Br": 41}, "rms_displacement_along_one_axis_at_298_K_Å": {"Li": 0.192, "O": 0.138, "H": 0.203, "Br": 0.137}, "rms_displacement_along_one_axis_at_0_K_Å": {"Li": 0.11, "O": 0.074, "H": 0.152, "Br": 0.053}, "rms_displacement_by_axis_at_298_K_Å": {"Li": {"a": 0.226, "b": 0.172, "c": 0.171}, "O": {"a": 0.138, "b": 0.141, "c": 0.134}, "H": {"a": 0.18, "b": 0.22, "c": 0.206}, "Br": {"a": 0.133, "b": 0.143, "c": 0.136}}}, "measured": ["The measured standard entropy is 22.49 J/(K·mol of atoms), at 298.15 K, from the measured heat capacity (Clayton et al., Journal of the Chemical Society, Faraday Transactions 1, 1980).", "A measured entropy includes any share of the spins and of the conduction electrons, and what expansion adds, which a value at a fixed volume leaves out.", "Measured on LiBr(H2O) (phase not stated): heat capacity 22.6 cal/(mol K) (278 to 368 K, mean over temperature range).", "Measured: standard entropy 112.4 J/(mol K) for LiH2BrO (298.15 K, calorimetry).", "Measured: standard entropy 112.4 J/(mol K) for LiH2BrO, or 22.49 J/(K·mol of atoms) (298.15 K, calorimetry)."], "ground_state": {"method": "r²SCAN", "program": "dft", "energy_above_hull_meV_per_atom": 0, "magnetic_order": "none"}, "notes_on_the_results": {"notes": ["The zone's boundary is listed only where a wave doubles the cell. The softest mode there has 86% of its kinetic energy on Br, and moves the atoms mostly along b. Br moves furthest."]}, "run_times": {"this_property": ["r²SCAN single point, 21 runs (20 atoms, 32 k-points): 9 to 14 s each on 4 vCPUs (AMD EPYC), summing to 4.4 min.", "r²SCAN single point, 96 runs: from 6 s (40 atoms, 16 k-points) to 15 s (80 atoms, 8 k-points) on 16 vCPUs (AMD EPYC), summing to 15 min.", "r²SCAN DFPT permittivity and Born charges with their ground state (20 atoms, 32 k-points, further k-points of its own for the field's response): 12 s on 16 vCPUs (AMD EPYC).", "phonopy, phonon spectrum and thermal properties from given force constants (20 atoms): 7 s on 4 vCPUs (Intel Xeon).", "phonopy, phonon density of states from given force constants (20 atoms): 2 s on 4 vCPUs (Intel Xeon).", "phonopy, phonon dispersion from given force constants (20 atoms): 2 s on 4 vCPUs (Intel Xeon).", "Together these used 4.4 vCPU-hours."]}}